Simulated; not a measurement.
{"formula": "MgAg2Ga2", "space_group": "I4/mmm", "property": "plasma frequency and Fermi velocity", "method": {"name": "r²SCAN", "program": "The DFT code and BoltzTraP2 26.3.1", "known_error": "In our tests on 28 metals, its plasma frequencies missed the measured ones by 13% in the median and were mostly too high, most of all in the magnets Fe and FeSn, at 1.7 and 2.6 times the measured."}, "notes": ["BoltzTraP2 interpolated the bands from 525 irreducible k-points. The sums over the Fermi surface are at 300 K, without spin–orbit coupling. The plasma frequency is Drude's, unscreened. All electrons are taken to have one mean free path λ, which isn't calculated. Correlations that make electrons heavier are left out."], "structure": {"cell": {"a": 3.727, "c": 13.438}, "sites": [["Mg", "2a", 0, 0, 0], ["Ag", "4e", 0, 0, 0.3986], ["Ga", "4d", 0, 0.5, 0.25]], "relaxed_in": "r²SCAN", "starting_structure": "a calculated one from the Alexandria database"}, "values": {"plasma_frequency_eV": 7.53, "rms_fermi_velocity_1e5_m_per_s": 11.0, "resistivity_times_mean_free_path_1e-16_ohm_m2": 9.96, "lowest_plasma_frequency_eV": 5.84, "highest_plasma_frequency_eV": 8.24, "resistivity_times_mean_free_path_along_best_axis_1e-16_ohm_m2": 8.51, "resistivity_times_mean_free_path_along_worst_axis_1e-16_ohm_m2": 15.1}, "ground_state": {"method": "r²SCAN", "program": "dft", "energy_above_hull_meV_per_atom": 105, "magnetic_order": "none"}, "notes_on_the_results": {"notes": ["The plasma frequency is 8.24 eV in the ab plane and 5.84 along c, with a root mean square of 7.53. On their own k-mesh, these sums have 0.33 states per eV and atom at the Fermi level.", "The resistivity times λ is 8.51 × 10⁻¹⁶ Ω m² in the ab plane and 15.1 along c, with a harmonic mean of 9.96."]}, "run_times": {"this_property": ["r²SCAN single point with band energies, 4 runs (5 atoms, 512 k-points): from 11 s (bands at 87 k-points) to 20 s (bands at 212 k-points) on 4 vCPUs (Intel Xeon), summing to 66 s.", "r²SCAN single point with band energies (5 atoms, 512 k-points, bands at 525 k-points): 7 s on 16 vCPUs (AMD EPYC).", "BoltzTraP2, band interpolation and Boltzmann transport, 3 runs (5 atoms, 4 bands): from 8 s (87 irreducible k-points) to 13 s (525 irreducible k-points) on 4 vCPUs (AMD EPYC), summing to 31 s.", "Together these used 8.3 vCPU-minutes."]}}